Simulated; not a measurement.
{"material": "amorphous Si₇₄Al₂₆ oxide", "nominal_atomic_percent": {"Al": 9.06, "O": 65.16, "Si": 25.78}, "how_its_cells_were_made": "The learned potential PET-MAD-S 1.6 cooled 6 melts of about 100 atoms (starting temperature 4300 to 4500 K) at 94 to 99 K/ps, with its pressure corrected to DFT's, to 45% of their starting temperature, and then to 300 K in a few ps. VASP, in r²SCAN+rVV10 without spin, then relaxed each glass's atoms and volume at 0 K. Springs kept the hot anions from pairing. So fast a quench leaves more disorder than a real glass has, and the composition may really crystallise or unmix.", "cell": "Number 1 of 6. One cell's values scatter about the glass's.", "atoms_in_the_cell": {"Al": 10, "O": 67, "Si": 26}, "structure": {"method": "A learned potential's quench, last relaxed in r²SCAN+rVV10 by our DFT code.", "cubic_cell_side_angstrom": 11.165, "positions_angstrom": {"Al": [[0.6, 5.68, 8.35], [3.98, 8.35, 10.98], [3.29, 4.85, 7.45], [5.68, 10.47, 10.17], [10.27, 3.27, 8.52], [10.64, 8.96, 8.42], [4.6, 8.12, 5.18], [0.73, 7.28, 10.73], [2.45, 7.83, 8.74], [4.74, 4.18, 9.48]], "O": [[6.17, 9.76, 2.55], [8.92, 0.84, 9.87], [10.64, 8.06, 0.34], [8.72, 7.02, 6.0], [1.46, 4.11, 3.89], [0.88, 3.87, 8.37], [5.26, 5.33, 1.96], [4.96, 7.56, 6.72], [4.38, 10.86, 7.68], [2.36, 1.01, 8.8], [10.29, 9.92, 2.2], [5.41, 0.94, 3.38], [3.17, 6.02, 3.37], [10.51, 9.06, 6.57], [0.89, 9.81, 4.29], [6.81, 7.28, 8.54], [6.0, 3.41, 4.47], [6.68, 9.91, 8.92], [3.35, 3.39, 8.52], [3.96, 7.59, 1.37], [2.88, 11.06, 5.53], [8.5, 0.41, 1.26], [5.22, 7.4, 3.78], [10.99, 10.53, 8.95], [3.89, 10.29, 10.1], [2.91, 8.45, 5.1], [6.35, 3.76, 9.76], [4.26, 7.68, 9.24], [2.26, 8.06, 10.54], [9.04, 8.51, 8.83], [6.38, 0.7, 10.86], [6.77, 7.26, 1.74], [5.09, 1.42, 5.89], [10.69, 0.43, 5.56], [10.46, 2.92, 4.59], [7.7, 9.2, 6.73], [8.25, 2.75, 3.42], [9.51, 7.22, 2.51], [8.27, 4.5, 5.54], [10.36, 5.35, 7.25], [1.04, 5.55, 10.41], [10.98, 0.3, 0.24], [1.38, 2.35, 5.88], [2.0, 3.01, 10.63], [3.71, 5.04, 10.57], [9.34, 9.43, 4.6], [7.59, 5.21, 0.41], [0.41, 7.49, 8.89], [10.39, 5.79, 4.6], [0.07, 1.95, 9.37], [5.69, 9.06, 0.12], [2.2, 4.5, 1.46], [9.06, 4.06, 9.5], [5.2, 10.03, 5.09], [8.26, 9.02, 0.93], [7.54, 5.21, 3.15], [10.09, 4.37, 2.42], [10.47, 1.56, 2.44], [3.13, 4.37, 5.86], [10.03, 2.42, 7.06], [0.7, 6.28, 2.52], [3.49, 10.19, 3.17], [8.0, 2.71, 0.32], [2.26, 6.22, 7.89], [3.48, 2.51, 4.12], [2.23, 9.46, 8.16], [4.89, 5.39, 8.11]], "Si": [[7.89, 1.14, 11.12], [1.9, 5.23, 2.83], [8.93, 8.59, 5.94], [7.5, 3.97, 4.19], [6.73, 8.79, 1.36], [10.36, 5.9, 2.99], [7.77, 3.97, 10.5], [9.84, 2.9, 3.12], [9.7, 8.53, 1.53], [7.55, 8.75, 8.33], [4.44, 6.64, 2.58], [10.75, 10.07, 5.16], [5.08, 10.53, 3.42], [6.83, 5.67, 1.76], [9.46, 5.57, 5.9], [10.07, 0.25, 1.57], [2.35, 3.31, 4.97], [10.94, 2.03, 5.82], [10.53, 0.56, 9.87], [2.5, 9.85, 4.48], [2.26, 4.55, 11.05], [3.08, 10.72, 8.71], [4.39, 11.16, 6.12], [5.29, 6.99, 8.15], [5.02, 2.14, 4.42], [1.82, 2.57, 9.09]]}}, "density": {"method": "The volume that VASP's r²SCAN+rVV10 gave after the learned potential's quench.", "known_error": "It was 4% from the measured density (root mean square) in 45 oxide glasses and dense films.", "g_per_cm3": 2.47}, "thermal_conductivity": {"method": "Calculated by the harmonic theory of Allen and Feldman, in r²SCAN+rVV10 without spin, by our plane-wave PAW DFT code. That relaxed the cell's atoms again at its volume, to 0.003 eV/Å, and found its force constants by perturbation theory, at 500 eV and Γ. They were interpolated to 4×4×4 wavevectors, with the long-ranged forces of the Born charges. A mode's diffusivity sums its couplings to the others by the heat flux, and we gave that sum's delta function a Gaussian's standard deviation of 1.5 meV, which is four spacings of the lower half of the modes. The modes have Bose–Einstein statistics, and the structure is frozen at every temperature. Anharmonicity, the long free paths of sound waves, any electrons' heat and a film's interfaces are left out.", "known_error": "It usually reads low, and it failed its check on films. For about 55 bulk oxide glasses at room temperature, it gave a median 0.8 of the measured value, and 0.65 to 1.1 for eight in ten. About a quarter of those were measured as diffusivities, which we multiplied by our own heat capacities. For 19 oxide and nitride films the median was 0.8 too, but that range was 0.5 to 1.6, and it predicted the changes between one laboratory's films no better than assuming none. In–Zn and In–Ga–Zn oxides read 0.45 to 0.75, and no oxide of Hf or Zr could be checked. Other temperatures are nearly unchecked, and the cold values can be much lower still, as Si₃N₄'s was at 100 K.", "at_300_k_w_per_m_k": 0.996, "along_x_y_and_z_at_300_k_w_per_m_k": [1.01, 1.07, 0.903], "by_temperature_w_per_m_k": {"100 K": 0.457, "150 K": 0.659, "200 K": 0.805, "250 K": 0.914, "300 K": 0.996, "400 K": 1.11, "500 K": 1.18, "600 K": 1.22}}, "dielectric_response": {"method": "Perturbation theory in r²SCAN+rVV10 by our DFT code, on a shifted 2×2×2 mesh, with the ions' part from the harmonic modes at Γ. One soft mode can dominate that part in a cell.", "known_error": "These weren't themselves checked against measurements. In 356 oxide cells both constants were a median 2% above those of a method in VASP, whose static constant erred by about 25% against measured oxides. That one was 1.6 to 1.8 times too high for five of nine films with much La or Zr, and only 0.4 to 0.6 of the four highest measured constants, those of Nb₂O₅, SrTa₂O₆, LaLuO₃ and a bismuth borate.", "electronic_dielectric_constant": 2.32, "static_dielectric_constant": 4.93, "mean_born_charges_e": {"Al": 2.69, "O": -1.64, "Si": 3.2}}, "run_times": ["r²SCAN+rVV10 relaxation, perturbation theory with a field and Allen–Feldman sums in our DFT code (103 atoms): 487 s on 16 vCPUs (AMD EPYC)."]}